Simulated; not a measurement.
{"defect": "one of the stack's own Sn–Al bonds", "place": "0.7 Å into the SnO from interface 1, SnO(001) under amorphous Al₂O₃", "stack": "amorphous Al₂O₃ on SnO(001)", "series": ["the bonds between two cations or two anions in one stack, in a stack of amorphous Al₂O₃ on SnO(001)"], "model": "The clean cell has 221 atoms and is 10.7 × 10.7 Å in the plane. It repeats 15 Å of SnO and 13 Å of amorphous Al₂O₃, with no vacuum. The periodic stack has 15 Å of SnO(001), at its own lattice, and 13 Å of amorphous Al₂O₃, with two abrupt interfaces and no hydrogen. The glass was melted and quenched between the crystal's faces, with springs to keep the crystal whole, on the learned potential NEP89, and then annealed on the learned potential PET-MAD, while a restraint kept the layers from polarising along the normal. This one was chosen from 8 that r²SCAN+rVV10 relaxed, by their energies, gaps, built-in fields and odd coordinations. r²SCAN+rVV10 aged it by keeping whichever of 350 local disturbances lowered it, and relaxed its atoms and its period. Every Sn keeps its four O neighbours, and the outer ones' lone pairs face the glass. Three of those bond to Al, at 2.65 to 2.96 Å, and no other bond crosses. The disorder of so small a cell leaves a built-in field of about 0.2 V/nm in the SnO, in r²SCAN+rVV10. It is one model of many possible local structures.", "method": "Plane-wave PAW DFT in our DFT code, with waves that fade out about a cutoff of 510 eV and end at 561, the one k-point (¼, ¼, ¼) and 0.01 eV of Gaussian smearing. The meta-GGA r²SCAN and the screened hybrid HSE06 each relaxed all the atoms, at a fixed lattice. In this stack r²SCAN has rVV10 and HSE06 has D3(BJ), and the others have no dispersion. The learned potential PET-MAD, which knows no charge, relaxed 36 starts near this site and proposed 5 forms. Rough neutral single points, and then the relaxed states' orbitals, suggested which charges could be stable with the Fermi level between about -1.6 and 2.4 eV on HSE06's scale below. No charge past ±4 was tried, nor past ±2 in a cell that differs from the clean one only by an O atom or an added H. r²SCAN relaxed the likeliest forms, and some that were built by rule, with the charge 0. In each charge that it held, it also relaxed any new form among the lowest two that another learned potential found from those forms and 32 or more distortions. That search had two rounds, whose starts and forms are counted together, repeats included. The second had more and other distortions, and handed up to twice as many forms to r²SCAN. HSE06 relaxed the lowest of them and further starts, with the charge 0. Each charge's lowest state was then solved again, in every functional, with a free spin and a search for lower electronic states. A charge counts only if it stays at the defect. Its periodic images are removed by this study's own solution of Komsa and Pasquarello's model, with a Gaussian charge and a fitted dipole between layers of calculated permittivity, lined up at the far atoms. As a check, HSE06 relaxed each state again in a cell of twice the area, without that search. A layer's band edges are calculated apart, in the same functional on a k-mesh, and lined up by the potential at its inner atoms. They are the bulk material's, and lack a thin layer's confinement, though a monolayer's are those of the lone sheet. A crystal's have r²SCAN's shift from spin–orbit coupling, which nothing else has, and a glass's lie in the tails of its bands. No energy has vibrations or temperature.", "known_errors": "Against 10 measured levels of dangling bonds at Si and SiC under SiO₂, HSE06 was 0.58 eV off on average (28% of the gap). That failed our check, as it did no better between like cases than predicting no change. On Si its +1/0 levels were on average 0.31 eV too low (28%), and its 0/−1 levels 0.13 eV too high (12%). On SiC those of a C adatom over a second-layer C, which may not be the measured centre, were 2.01 eV too high (62%). Against 46 measured levels of main-group defects in bulk crystals, placed in the middle of such stacks' channels, HSE06 gave a value for 43, and was 0.13 eV off on average (7% of the gap). That missed our marks, but beat predicting no change between like cases. Against 24 measured levels of transition metals placed likewise, HSE06 was 0.18 eV off on average (13% of the gap). That passed our check. Against 9 measured levels in insulators, which are less surely assigned, HSE06 gave a value for 7, and was 0.54 eV off on average (8% of the insulator's calculated gap), mostly too low. That missed our marks, but beat predicting no change between like cases. Against 36 measured valence offsets at insulators, HSE06 was 0.73 eV off on average (36% of their size), mostly too low. That missed our marks, but beat predicting no change between like cases. HSE06's isotropic hyperfine couplings were a median of 22% from 9 measured ones. That missed our marks, but beat predicting no change between like cases. A 4×4 k-mesh moved r²SCAN's formation energies of seven defects by up to 0.03 eV (about 1%) in a stack on Si that is 12 Å wide, and a Si vacancy's by 0.18 eV (about 5%) in one of 11 Å. The search for forms had one round unless the method says two, and it can miss a lower one, above all in a glass. After one round, a harder search put some charge over 0.1 eV lower in r²SCAN in 18 of 70 random defects, by 0.55 eV on average (19% of those formation energies) and up to 1.3. After two, a third round did so in 8 of 50 others, by 0.47 eV on average (23% of those formation energies) and up to 1.0. A state with fewer than two unpaired electrons had our DFT code's light search for lower electronic states, and its standard one lowered none of 180 such states. In 139 defects, VASP's r²SCAN levels on the same structures differed by 0.02 eV on average (0.8% of the first layer's HSE06 gap).", "notes": ["The clean stack has this site as it stands, so the formation energies are only those of charging or reshaping it.", "No other charge was run, as no form had an orbital at the defect that could take one in that range. This cell can't show a shallow level."], "conventions": "Edges, levels and orbitals count from each functional's own valence edge of SnO, where that layer comes nearest to the defect. A formation energy has the Fermi level there. Atoms keep their numbers in the clean stack. The near atoms' places count from the defect's centre, with z across the layers. Each is at its periodic image nearest that, so a bond may cross the cell's edge. An IAO charge is an atom's charge in our DFT code's intrinsic atomic orbitals.", "the_site_in_the_clean_stack_in_HSE06": {"atoms": [{"atom": "Sn42", "bonds_angstrom": ["O 2.070", "O 2.076", "O 2.112", "O 2.152", "Al 2.661"], "iao_charge": 1.15}, {"atom": "Al124", "bonds_angstrom": ["O 1.848", "O 1.860", "O 1.898", "O 1.978", "Sn 2.661"], "iao_charge": 1.04}]}, "band_edges_eV": {"HSE06": {"SnO": {"valence": 0.0, "conduction": 0.24}, "amorphous Al₂O₃": {"valence": -3.01, "conduction": 2.43}}, "HISS": {"SnO": {"valence": 0.0, "conduction": 0.4}, "amorphous Al₂O₃": {"valence": -3.61, "conduction": 2.9}}, "TASK": {"SnO": {"valence": 0.0, "conduction": 0.43}, "amorphous Al₂O₃": {"valence": -2.6, "conduction": 3.52}}, "r²SCAN": {"SnO": {"valence": 0.0, "conduction": -0.01}, "amorphous Al₂O₃": {"valence": -2.35, "conduction": 1.95}}, "G₀W₀ from HSE06, in the bulk crystal, on HSE06's scale, with no like correction to the defect's levels": {"known_error": "G₀W₀'s edges aren't shown to be better than the hybrids'. It has no vertex terms or vibrations, its gap of Si is 1.41 eV, or 26% over the 1.12 measured at room temperature, and a start from r²SCAN made seven crystals' gaps 6 to 15% narrower.", "SnO": {"valence": -0.73, "conduction": 0.07}}}, "lowest held charges as the Fermi level rises through the gap of SnO": {"HSE06": ["0"], "HISS": ["0"], "TASK": ["0"], "r²SCAN": ["0"]}, "charge_states": [{"charge": "0", "formation_energy_eV": {"HSE06": 0.0, "HISS": 0.0, "r²SCAN": 0.0}, "in_HSE06": {"net_spin_moment_mu_B": 0, "atoms": [{"atom": "Sn42", "bonds_angstrom": {"O94": 2.07, "O82": 2.076, "O71": 2.112, "O81": 2.153, "Al124": 2.662}, "iao_charge": 1.15, "iao_charge_in_the_clean_stack": 1.15}, {"atom": "Al124", "bonds_angstrom": {"O166": 1.848, "O199": 1.86, "O215": 1.898, "O217": 1.977, "Sn42": 2.662}, "iao_charge": 1.04, "iao_charge_in_the_clean_stack": 1.04}], "distances_across_the_defect_angstrom": {"Sn42–Al124": 2.66}, "largest_move_of_a_host_atom_angstrom": {"within 5 Å": 0.01, "beyond": 0.01}, "included_correction_for_periodic_images_eV": 0.0, "near_atoms_angstrom": {"Sn42": [-0.24, 0.32, -1.27], "Al124": [0.25, -0.32, 1.27], "O217": [0.33, -2.28, 1.02], "O215": [0.67, 1.36, 2.05], "O199": [2.08, -0.58, 1.45], "O81": [1.2, -0.97, -2.21], "O166": [-1.21, -0.78, 2.3], "O94": [-1.49, -1.0, -2.27], "O82": [0.96, 1.7, -2.25], "O71": [-1.69, 1.65, -2.04], "Al136": [2.44, 0.88, 2.34], "Al143": [-0.62, -2.45, 2.5], "Al134": [1.94, -2.3, 1.93], "Al114": [-0.29, 2.45, 3.03], "O219": [0.86, -2.12, 3.45], "Sn33": [-0.2, -2.38, -3.39], "Al138": [-1.8, 0.01, 3.77], "Sn40": [2.49, 0.39, -3.34], "Sn36": [-3.0, 0.39, -3.33]}}, "change of HSE06's formation energy in a cell of twice the area, eV": 0.0}], "run_times": ["r²SCAN relaxation in our DFT code, 5 runs (221 atoms): 51 to 201 s each on 16 vCPUs (AMD EPYC).", "search of the defect's forms with the learned potential PET-MAD, 2 runs (221 atoms): 156 to 186 s each on 16 vCPUs (AMD EPYC, Intel Xeon).", "r²SCAN single point with a search for lower states in our DFT code, 2 runs (221 atoms): 106 to 130 s each on 16 vCPUs (AMD EPYC).", "r²SCAN rough single points on the proposed forms in our DFT code, 2 runs (221 atoms): 48 to 100 s each on 16 vCPUs (AMD EPYC).", "relaxations with a learned potential, and not DFT, 2 runs (221 atoms): 5 to 8 s each on one shared H100.", "HSE06 relaxation in our DFT code, 2 runs (221 atoms): 338 to 377 s each on 16 vCPUs (AMD EPYC).", "HSE06 single point with a search for lower states in our DFT code (221 atoms): 36 s on one H200.", "HSE06 single point with a search for lower states in our DFT code (221 atoms): 705 s on 32 vCPUs (AMD EPYC).", "HISS single point with a search for lower states in our DFT code (221 atoms): 55 s on one H100.", "HISS single point with a search for lower states in our DFT code (221 atoms): 60 s on one H200.", "TASK single point with a search for lower states in our DFT code, 2 runs (221 atoms): 124 to 172 s each on 16 vCPUs (AMD EPYC).", "HSE06 relaxation in our DFT code, 2 runs (442 atoms): 35 to 37 s each on one H100."]}